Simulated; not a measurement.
{"formula": "Fe3Cr2Si3O12", "space_group": "Cc", "property": "band gap", "method": {"name": "HSE06, without phonons or spin–orbit coupling", "program": "dft", "known_error": "In our tests on 44 magnetic insulators of 3d metals, HSE06 missed the measured gap, mostly an edge of absorption, by 0.7 eV on average, and was usually too wide."}, "notes": ["HSE06's band edges were sought on its k-mesh, at points where the ground state's bands lie at or near their edges, and where its own levels pointed to a narrower gap. So a place that symmetry doesn't fix is usually taken from those bands, and is only rough.", "Excitations within a partly filled d shell can absorb light far below this gap.", "Coordinates of k are in the reciprocal axes of the conventional cell.", "The remaining notes are on the crystal's structure and ground state.", "r²SCAN+U can choose the wrong magnetic order, or give one to a crystal that really has none.", "With a U, an order of the d orbitals can distort a crystal far more than it really does."], "caution": "The crystal's structure or ground state is in some doubt; see the notes after the results.", "structure": {"cell": {"a": 11.693, "b": 16.554, "c": 10.102, "beta": 125.17}, "sites": [["Fe", "4a", 0, 0.063, 0], ["Fe", "4a", 0.1218, 0.4369, 0.248], ["Fe", "4a", 0.249, 0.1863, 0.0014], ["Fe", "4a", 0.3098, 0.1266, 0.3713], ["Fe", "4a", 0.3114, 0.3739, 0.8751], ["Fe", "4a", 0.3697, 0.1871, 0.7485], ["Cr", "4a", 0.0602, 0.2505, 0.1235], ["Cr", "4a", 0.0608, 0.25, 0.6242], ["Cr", "4a", 0.3117, 0.0005, 0.6241], ["Cr", "4a", 0.3116, 0.4997, 0.6244], ["Si", "4a", 0.0004, 0.4369, 0.4997], ["Si", "4a", 0.0611, 0.3762, 0.8747], ["Si", "4a", 0.062, 0.1242, 0.3754], ["Si", "4a", 0.1227, 0.0633, 0.7479], ["Si", "4a", 0.2504, 0.3124, 0.4995], ["Si", "4a", 0.3719, 0.3131, 0.2473], ["O", "4a", 0.015, 0.1884, 0.9319], ["O", "4a", 0.0439, 0.3545, 0.0204], ["O", "4a", 0.0807, 0.1467, 0.2309], ["O", "4a", 0.1061, 0.3116, 0.316], ["O", "4a", 0.1302, 0.3036, 0.8324], ["O", "4a", 0.166, 0.0614, 0.9335], ["O", "4a", 0.1658, 0.4531, 0.6426], ["O", "4a", 0.1691, 0.4504, 0.9139], ["O", "4a", 0.1743, 0.155, 0.7455], ["O", "4a", 0.1958, 0.0079, 0.2079], ["O", "4a", 0.2252, 0.1049, 0.5223], ["O", "4a", 0.2263, 0.2919, 0.6404], ["O", "4a", 0.2592, 0.2416, 0.2075], ["O", "4a", 0.3088, 0.4034, 0.5072], ["O", "4a", 0.3148, 0.4042, 0.2419], ["O", "4a", 0.3604, 0.2404, 0.5338], ["O", "4a", 0.3962, 0.2935, 0.1064], ["O", "4a", 0.3975, 0.1036, 0.2294], ["O", "4a", 0.4263, 0.0081, 0.5383], ["O", "4a", 0.448, 0.1546, 0.002], ["O", "4a", 0.4548, 0.4505, 0.8352], ["O", "4a", 0.4573, 0.4537, 0.1062], ["O", "4a", 0.4594, 0.0608, 0.8151], ["O", "4a", 0.491, 0.3037, 0.9163]], "relaxed_in": "r²SCAN+U (U = 2.5 eV on Fe and 1 eV on Cr)", "starting_structure": "a calculated one from the Materials Project"}, "values": {"band_gap_eV": 3.77, "gap_type": "direct", "valence_top_at": "near k = (0, 0.5, 0)", "conduction_bottom_at": "near k = (0, 0.5, 0)", "least_direct_gap_eV": 3.77, "sizes_of_the_largest_moments_within_atomic_spheres_μB": {"Fe": 3.58, "Cr": 2.46}}, "ground_state": {"method": "r²SCAN+U", "program": "dft", "energy_above_hull_meV_per_atom": 34, "band_gap_eV": 3.11, "magnetic_order": "ferromagnetic", "kind_of_order_is_decided_in_this_method": false}, "notes_on_the_results": {"notes": ["Both edges belong to the minority spin.", "The valence bands are as high at a point near k = (0.5, 0, −0.25), to within 0.01 eV.", "The conduction bands are as low at Γ, to within 0.01 eV.", "The remaining notes are on the crystal's structure and ground state.", "The crystal's structure is within 0.1 Å of space group Ia-3d.", "The crystal's relaxation began in space group Ia-3d with 80 atoms in the primitive cell, and didn't keep that symmetry.", "The magnetic order is undecided, since the lowest states are too close to rank with confidence."]}, "run_times": {"this_property": ["HSE06 single point with band energies (80 atoms, 4 k-points, bands at 9 k-points, spin-polarised): 4.6 min on 32 vCPUs (AMD EPYC)."]}}